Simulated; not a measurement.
{"formula": "Ca5Si2N6", "space_group": "C2/c", "property": "infrared spectrum", "method": {"name": "r²SCAN, from the harmonic vibrations at Γ and the Born charges", "program": "dft", "known_error": "In our tests of r²SCAN on 200 measured infrared and Raman lines of 41 crystals, half of the frequencies were within 1.6% and nine in ten within 7%, soft ones worst, but no intensity was compared with a measurement."}, "notes": ["By symmetry, the optical modes are 19Ag + 20Bg, seen in Raman spectra alone; and 18Au + 18Bu, seen in infrared spectra alone.", "Only a few kinds of bond are examined in naming a mode's motion, so it may also stretch others.", "The lines are at their harmonic, transverse frequencies. Stability away from Γ wasn't calculated. Intensities are areas, averaged over directions and for a mole of the formula as it's written. A relative one has the largest as 100, and is null where symmetry forbids the line. Brackets give the direction of the field that is absorbed. Only the main shares of the kinetic energy are given.", "The remaining notes are on the crystal's structure and ground state.", "The gap in r²SCAN is typically 20 to 30% too narrow, by our tests."], "values": {"infrared_active_lines": 36, "strongest_line_cm-1": 852, "its_intensity_km_per_mol": 2334, "total_intensity_km_per_mol": 13530, "highest_polar_longitudinal_frequency_cm-1": 946, "lines": [{"frequency_cm-1": 76, "symmetry": "Au (∥ b)", "relative_intensity": 3, "raman_active": false, "kinetic_energy": "Ca 93%"}, {"frequency_cm-1": 80, "symmetry": "Bu (⊥ b)", "relative_intensity": 9, "raman_active": false, "kinetic_energy": "Ca 84%"}, {"frequency_cm-1": 82, "symmetry": "Bg", "relative_intensity": null, "raman_active": true, "kinetic_energy": "Ca 81%"}, {"frequency_cm-1": 103, "symmetry": "Bu (⊥ b)", "relative_intensity": 22, "raman_active": false, "kinetic_energy": "Ca 59%, N 27%"}, {"frequency_cm-1": 107, "symmetry": "Ag", "relative_intensity": null, "raman_active": true, "kinetic_energy": "Ca 86%"}, {"frequency_cm-1": 111, "symmetry": "Bg", "relative_intensity": null, "raman_active": true, "kinetic_energy": "Ca 69%, N 26%"}, {"frequency_cm-1": 115, "symmetry": "Bu (⊥ b)", "relative_intensity": 5, "raman_active": false, "kinetic_energy": "Ca 79%"}, {"frequency_cm-1": 129, "symmetry": "Ag", "relative_intensity": null, "raman_active": true, "kinetic_energy": "Ca 80%"}, {"frequency_cm-1": 141, "symmetry": "Au (∥ b)", "relative_intensity": 4, "raman_active": false, "kinetic_energy": "Ca 41%, N 38%, Si 21%"}, {"frequency_cm-1": 161, "symmetry": "Bg", "relative_intensity": null, "raman_active": true, "kinetic_energy": "Ca 76%, N 19%"}, {"frequency_cm-1": 164, "symmetry": "Au (∥ b)", "relative_intensity": 0, "raman_active": false, "kinetic_energy": "Ca 74%, N 17%"}, {"frequency_cm-1": 171, "symmetry": "Bg", "relative_intensity": null, "raman_active": true, "kinetic_energy": "Ca 91%"}, {"frequency_cm-1": 174, "symmetry": "Ag", "relative_intensity": null, "raman_active": true, "kinetic_energy": "Ca 94%"}, {"frequency_cm-1": 177, "symmetry": "Au (∥ b)", "relative_intensity": 6, "raman_active": false, "kinetic_energy": "Ca 76%, N 17%"}, {"frequency_cm-1": 199, "symmetry": "Bu (⊥ b)", "relative_intensity": 11, "raman_active": false, "kinetic_energy": "Ca 49%, N 32%, Si 19%"}, {"frequency_cm-1": 202, "symmetry": "Ag", "relative_intensity": null, "raman_active": true, "kinetic_energy": "Ca 63%, N 32%"}, {"frequency_cm-1": 202, "symmetry": "Bg", "relative_intensity": null, "raman_active": true, "kinetic_energy": "Ca 89%"}, {"frequency_cm-1": 212, "symmetry": "Bu (⊥ b)", "relative_intensity": 4, "raman_active": false, "kinetic_energy": "Ca 83%"}, {"frequency_cm-1": 220, "symmetry": "Bg", "relative_intensity": null, "raman_active": true, "kinetic_energy": "Ca 89%"}, {"frequency_cm-1": 225, "symmetry": "Au (∥ b)", "relative_intensity": 2, "raman_active": false, "kinetic_energy": "Ca 90%"}, {"frequency_cm-1": 229, "symmetry": "Ag", "relative_intensity": null, "raman_active": true, "kinetic_energy": "Ca 83%"}, {"frequency_cm-1": 241, "symmetry": "Bg", "relative_intensity": null, "raman_active": true, "kinetic_energy": "N 47%, Ca 45%"}, {"frequency_cm-1": 243, "symmetry": "Bu (⊥ b)", "relative_intensity": 8, "raman_active": false, "kinetic_energy": "Ca 77%"}, {"frequency_cm-1": 250, "symmetry": "Au (∥ b)", "relative_intensity": 19, "raman_active": false, "kinetic_energy": "Ca 60%, N 23%, Si 17%"}, {"frequency_cm-1": 255, "symmetry": "Bu (⊥ b)", "relative_intensity": 15, "raman_active": false, "kinetic_energy": "Ca 60%, N 33%"}, {"frequency_cm-1": 260, "symmetry": "Ag", "relative_intensity": null, "raman_active": true, "kinetic_energy": "Ca 54%, N 35%"}, {"frequency_cm-1": 266, "symmetry": "Ag", "relative_intensity": null, "raman_active": true, "kinetic_energy": "Ca 72%, N 19%"}, {"frequency_cm-1": 275, "symmetry": "Au (∥ b)", "relative_intensity": 12, "raman_active": false, "kinetic_energy": "Ca 56%, N 28%, Si 16%"}, {"frequency_cm-1": 280, "symmetry": "Bg", "relative_intensity": null, "raman_active": true, "kinetic_energy": "Ca 61%, N 27%"}, {"frequency_cm-1": 283, "symmetry": "Ag", "relative_intensity": null, "raman_active": true, "kinetic_energy": "N 45%, Ca 45%"}, {"frequency_cm-1": 291, "symmetry": "Ag", "relative_intensity": null, "raman_active": true, "kinetic_energy": "Ca 64%, N 34%"}, {"frequency_cm-1": 292, "symmetry": "Bg", "relative_intensity": null, "raman_active": true, "kinetic_energy": "Ca 69%, N 30%"}, {"frequency_cm-1": 295, "symmetry": "Au (∥ b)", "relative_intensity": 3, "raman_active": false, "kinetic_energy": "Ca 61%, N 22%, Si 17%"}, {"frequency_cm-1": 304, "symmetry": "Bu (⊥ b)", "relative_intensity": 15, "raman_active": false, "kinetic_energy": "Ca 51%, N 45%"}, {"frequency_cm-1": 309, "symmetry": "Au (∥ b)", "relative_intensity": 2, "raman_active": false, "kinetic_energy": "N 63%, Ca 36%", "motion": "bends Si₂N₆ groups"}, {"frequency_cm-1": 311, "symmetry": "Bg", "relative_intensity": null, "raman_active": true, "kinetic_energy": "Ca 47%, N 45%"}, {"frequency_cm-1": 324, "symmetry": "Bu (⊥ b)", "relative_intensity": 29, "raman_active": false, "kinetic_energy": "Ca 53%, N 41%"}, {"frequency_cm-1": 325, "symmetry": "Bg", "relative_intensity": null, "raman_active": true, "kinetic_energy": "N 49%, Ca 43%"}, {"frequency_cm-1": 330, "symmetry": "Ag", "relative_intensity": null, "raman_active": true, "kinetic_energy": "N 49%, Ca 40%"}, {"frequency_cm-1": 333, "symmetry": "Au (∥ b)", "relative_intensity": 22, "raman_active": false, "kinetic_energy": "Ca 42%, N 36%, Si 22%"}, {"frequency_cm-1": 347, "symmetry": "Bu (⊥ b)", "relative_intensity": 41, "raman_active": false, "kinetic_energy": "Ca 75%, N 21%"}, {"frequency_cm-1": 397, "symmetry": "Bu (⊥ b)", "relative_intensity": 0, "raman_active": false, "kinetic_energy": "N 96%", "motion": "bends Si₂N₆ groups"}, {"frequency_cm-1": 409, "symmetry": "Ag", "relative_intensity": null, "raman_active": true, "kinetic_energy": "N 75%, Si 20%", "motion": "bends Si₂N₆ groups"}, {"frequency_cm-1": 413, "symmetry": "Au (∥ b)", "relative_intensity": 0, "raman_active": false, "kinetic_energy": "N 96%", "motion": "bends Si₂N₆ groups"}, {"frequency_cm-1": 423, "symmetry": "Bg", "relative_intensity": null, "raman_active": true, "kinetic_energy": "N 87%", "motion": "bends Si₂N₆ groups"}, {"frequency_cm-1": 438, "symmetry": "Ag", "relative_intensity": null, "raman_active": true, "kinetic_energy": "N 95%", "motion": "bends Si₂N₆ groups"}, {"frequency_cm-1": 444, "symmetry": "Bg", "relative_intensity": null, "raman_active": true, "kinetic_energy": "N 58%, Si 34%", "motion": "bends Si₂N₆ groups"}, {"frequency_cm-1": 452, "symmetry": "Bu (⊥ b)", "relative_intensity": 10, "raman_active": false, "kinetic_energy": "N 88%", "motion": "bends Si₂N₆ groups"}, {"frequency_cm-1": 455, "symmetry": "Au (∥ b)", "relative_intensity": 14, "raman_active": false, "kinetic_energy": "N 91%", "motion": "bends Si₂N₆ groups"}, {"frequency_cm-1": 455, "symmetry": "Ag", "relative_intensity": null, "raman_active": true, "kinetic_energy": "N 47%, Si 44%", "motion": "bends Si₂N₆ groups"}, {"frequency_cm-1": 463, "symmetry": "Bg", "relative_intensity": null, "raman_active": true, "kinetic_energy": "N 47%, Si 37%, Ca 16%", "motion": "bends Si₂N₆ groups"}, {"frequency_cm-1": 470, "symmetry": "Bu (⊥ b)", "relative_intensity": 15, "raman_active": false, "kinetic_energy": "N 84%", "motion": "bends Si₂N₆ groups"}, {"frequency_cm-1": 484, "symmetry": "Au (∥ b)", "relative_intensity": 0, "raman_active": false, "kinetic_energy": "N 95%", "motion": "bends Si₂N₆ groups"}, {"frequency_cm-1": 496, "symmetry": "Ag", "relative_intensity": null, "raman_active": true, "kinetic_energy": "Si 50%, N 46%", "motion": "bends Si₂N₆ groups"}, {"frequency_cm-1": 497, "symmetry": "Bg", "relative_intensity": null, "raman_active": true, "kinetic_energy": "N 49%, Si 42%", "motion": "bends Si₂N₆ groups"}, {"frequency_cm-1": 545, "symmetry": "Bu (⊥ b)", "relative_intensity": 8, "raman_active": false, "kinetic_energy": "N 67%, Si 31%", "motion": "bends Si₂N₆ groups"}, {"frequency_cm-1": 550, "symmetry": "Au (∥ b)", "relative_intensity": 0, "raman_active": false, "kinetic_energy": "N 66%, Si 30%", "motion": "bends Si₂N₆ groups"}, {"frequency_cm-1": 582, "symmetry": "Ag", "relative_intensity": null, "raman_active": true, "kinetic_energy": "N 59%, Si 40%", "motion": "bends Si₂N₆ groups"}, {"frequency_cm-1": 588, "symmetry": "Bg", "relative_intensity": null, "raman_active": true, "kinetic_energy": "N 62%, Si 38%", "motion": "bends Si₂N₆ groups"}, {"frequency_cm-1": 612, "symmetry": "Ag", "relative_intensity": null, "raman_active": true, "kinetic_energy": "N 96%", "motion": "stretches Si–N antisymmetrically"}, {"frequency_cm-1": 613, "symmetry": "Bg", "relative_intensity": null, "raman_active": true, "kinetic_energy": "N 97%", "motion": "stretches Si–N antisymmetrically"}, {"frequency_cm-1": 649, "symmetry": "Bu (⊥ b)", "relative_intensity": 10, "raman_active": false, "kinetic_energy": "N 54%, Si 45%", "motion": "stretches Si–N"}, {"frequency_cm-1": 653, "symmetry": "Au (∥ b)", "relative_intensity": 68, "raman_active": false, "kinetic_energy": "N 51%, Si 47%", "motion": "stretches Si–N"}, {"frequency_cm-1": 732, "symmetry": "Ag", "relative_intensity": null, "raman_active": true, "kinetic_energy": "N 84%, Si 16%", "motion": "stretches Si–N symmetrically"}, {"frequency_cm-1": 737, "symmetry": "Bg", "relative_intensity": null, "raman_active": true, "kinetic_energy": "N 84%, Si 15%", "motion": "stretches Si–N symmetrically"}, {"frequency_cm-1": 761, "symmetry": "Bu (⊥ b)", "relative_intensity": 48, "raman_active": false, "kinetic_energy": "N 58%, Si 40%", "motion": "stretches Si–N"}, {"frequency_cm-1": 769, "symmetry": "Au (∥ b)", "relative_intensity": 9, "raman_active": false, "kinetic_energy": "N 88%", "motion": "stretches Si–N"}, {"frequency_cm-1": 782, "symmetry": "Bu (⊥ b)", "relative_intensity": 60, "raman_active": false, "kinetic_energy": "N 82%, Si 18%", "motion": "stretches Si–N"}, {"frequency_cm-1": 813, "symmetry": "Bg", "relative_intensity": null, "raman_active": true, "kinetic_energy": "N 66%, Si 34%", "motion": "stretches Si–N antisymmetrically"}, {"frequency_cm-1": 814, "symmetry": "Ag", "relative_intensity": null, "raman_active": true, "kinetic_energy": "N 69%, Si 31%", "motion": "stretches Si–N"}, {"frequency_cm-1": 838, "symmetry": "Au (∥ b)", "relative_intensity": 0, "raman_active": false, "kinetic_energy": "N 63%, Si 37%", "motion": "stretches Si–N antisymmetrically"}, {"frequency_cm-1": 852, "symmetry": "Bu (⊥ b)", "relative_intensity": 100, "raman_active": false, "kinetic_energy": "N 71%, Si 28%", "motion": "stretches Si–N"}, {"frequency_cm-1": 881, "symmetry": "Bg", "relative_intensity": null, "raman_active": true, "kinetic_energy": "N 71%, Si 29%", "motion": "stretches Si–N"}, {"frequency_cm-1": 888, "symmetry": "Ag", "relative_intensity": null, "raman_active": true, "kinetic_energy": "N 69%, Si 30%", "motion": "stretches Si–N"}, {"frequency_cm-1": 888, "symmetry": "Au (∥ b)", "relative_intensity": 6, "raman_active": false, "kinetic_energy": "N 69%, Si 30%", "motion": "stretches Si–N"}]}, "structure": {"cell": {"a": 9.788, "b": 6.029, "c": 12.696, "beta": 100.23}, "sites": [["Ca", "4e", 0, 0.119, 0.25], ["Ca", "8f", 0.0646, 0.2399, 0.9989], ["Ca", "8f", 0.1534, 0.4142, 0.7163], ["Si", "8f", 0.2233, 0.37, 0.4241], ["N", "8f", 0.0584, 0.4566, 0.3727], ["N", "8f", 0.1511, 0.0419, 0.6478], ["N", "8f", 0.2242, 0.0689, 0.4376]], "relaxed_in": "r²SCAN", "starting_structure": "a calculated one from the Materials Project"}, "ground_state": {"method": "r²SCAN", "program": "dft", "energy_above_hull_meV_per_atom": 0, "magnetic_order": "none"}, "notes_on_the_results": {"notes": ["The Born charges, as means over directions and each element's atoms, are 2.32 for Ca, 2.55 for Si and −2.78 for N. A line's dipole needn't follow from the mean Born charges, since their principal values run from 1.68 to 2.72 for Ca, from 1.70 to 3.14 for Si and from −3.66 to −2.19 for N."]}, "run_times": {"this_property": ["r²SCAN DFPT Γ-point phonons, permittivity and Born charges with their ground state (26 atoms, 50 k-points, further k-points of its own for the field's response): 95 s on 16 vCPUs (AMD EPYC)."]}}